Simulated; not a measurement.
{"formula": "Gd3Fe4CmO12", "space_group": "Pm", "property": "orbital make-up of the electronic states", "method": {"name": "r²SCAN+U (U = 2.5 eV on Fe), with Löwdin's projections of the states", "program": "our DFT code", "known_error": "In our tests on eleven compounds of Cr to Ni, VASP's U, which acts on other orbitals than our DFT code's, gave the d states 1 to 9 points more of the valence edge, in one made the lowest empty state another band's, and moved the d states' centre up by up to 0.4 eV and the anion's p down by up to 0.6 in the five where those were compared, while another choice of orbitals often changes a share by 10 to 60% of itself."}, "notes": ["Our DFT code projects the states on free atoms' orbitals, made orthogonal by Löwdin's method, and our own script averages over energy, so counts and shares are approximate.", "A shell's centre is the mean energy of the middle 80% of its filled states, over all its element's atoms, and its marks are the means around their 10% and 90% points. Its count includes its share of the bonds, so a formally empty shell has one too.", "What a shell has below the lowest energy that is counted, as in the 2s bands of N, O and F, is left out, so its count can be short.", "r²SCAN puts Gd's filled 4f states about 3 eV too high, and its empty ones too low.", "Energies are from the valence-band top, and states are counted down to −12 eV. A shell may have gaps between its marks, so its centre is a mean and needn't be a level. Weight in a distant band can pull a mark far out, and the centre too.", "The U lowers the filled states of the shell that it acts on and raises the empty ones, so these figures depend on its size.", "In reality the 5f states of Cm are much changed by spin–orbit coupling and by correlation, which are left out, so their figures are only a rough guide.", "The shares of the highest filled and the lowest empty state are means over any states that are degenerate with them. Those within 0.3 eV can differ, since a flatter band nearby can outweigh that state.", "The rest of the states lies in shells that aren't named, such as most elements' outer s, or in no orbital, as between the atoms. Most metals' empty p shells aren't projected on, so their neighbours' counts and shares take in part of that weight.", "The d shells of Gd and Cm are wide enough to take in part of the neighbours' states, so their weight in the filled states can be too high.", "These states are calculated without spin–orbit coupling, which would split Gd 4f.", "The remaining notes are on the crystal's structure and ground state.", "Nearly all the compounds of Cm from which the hull is built are copies of like elements' compounds, so a missing competing phase is likelier than usual.", "In our tests on oxides, the gap in r²SCAN with a U missed measured ones by 0.5 eV on average, and was about as often too wide as too narrow.", "With spin–orbit coupling a gap in r²SCAN+U is usually too narrow, so it needn't be nearer the real one than the gap without.", "r²SCAN+U can choose the wrong magnetic order, or give one to a crystal that really has none."], "caution": "The crystal's structure or ground state is in some doubt; see the notes after the results.", "structure": {"cell": {"a": 5.366, "b": 7.704, "c": 5.622, "beta": 89.95}, "sites": [["Gd", "1a", 0, 0, 0], ["Gd", "1a", 0.4674, 0, 0.5018], ["Gd", "1b", 0.5, 0.5, 0.6269], ["Fe", "2c", 0.4835, 0.2486, 0.064], ["Fe", "2c", 0.9832, 0.249, 0.5634], ["Cm", "1b", 0.9675, 0.5, 0.1238], ["O", "1a", 0.5879, 0, 0.0999], ["O", "1a", 0.8801, 0, 0.5979], ["O", "1b", 0.0867, 0.5, 0.5356], ["O", "1b", 0.3877, 0.5, 0.03], ["O", "2c", 0.1811, 0.1951, 0.2635], ["O", "2c", 0.2845, 0.1953, 0.7646], ["O", "2c", 0.679, 0.3023, 0.3667], ["O", "2c", 0.7835, 0.3003, 0.8622]], "relaxed_in": "r²SCAN+U (U = 2.5 eV on Fe)", "starting_structure": "a guess, made by putting other elements into another crystal's structure, with its cell estimated from like compounds, by learned potentials and a fit to DFT's volumes"}, "values": {"filled_shells": {"Gd 5d": {"electrons_per_atom": 1.2, "centre_eV": -3.17, "lower_mark_eV": -5.4, "upper_mark_eV": -1.4}, "Gd 4f": {"electrons_per_atom": 7.1, "centre_eV": -2.93, "lower_mark_eV": -3.3, "upper_mark_eV": -2.3}, "Fe 3d": {"electrons_per_atom": 5.7, "centre_eV": -5.58, "lower_mark_eV": -6.6, "upper_mark_eV": -1.6}, "Cm 6d": {"electrons_per_atom": 1.2, "centre_eV": -3.24, "lower_mark_eV": -5.5, "upper_mark_eV": -1.2}, "Cm 5f": {"electrons_per_atom": 7.1, "centre_eV": -0.75, "lower_mark_eV": -2.2, "upper_mark_eV": -0.2}, "O 2p": {"electrons_per_atom": 5.0, "centre_eV": -2.61, "lower_mark_eV": -5.2, "upper_mark_eV": -0.8}}, "shares_within_0.3_eV_of_the_valence_band_top_percent": {"O 2p": 48, "Cm 5f": 40, "Fe 3d": 8, "Gd 5d": 1, "Cm 6d": 1, "the rest": 2}, "shares_within_0.3_eV_of_the_conduction_band_bottom_percent": {"Fe 3d": 87, "O 2p": 8, "Gd 5d": 2, "Gd 4f": 1, "Cm 5f": 1, "the rest": 1}, "shares_of_the_highest_filled_state_percent": {"O 2p": 48, "Cm 5f": 42, "Fe 3d": 6, "Gd 5d": 1, "the rest": 2}, "shares_of_the_lowest_empty_state_percent": {"Fe 3d": 84, "O 2p": 6, "Gd 5d": 5, "Cm 6d": 1, "Cm 5f": 1, "the rest": 2}}, "ground_state": {"method": "r²SCAN+U", "program": "our DFT code", "energy_above_hull_meV_per_atom": 1, "magnetic_order": "ferrimagnetic", "kind_of_order_is_decided_in_this_method": false}, "notes_on_the_results": {"notes": ["The remaining notes are on the crystal's structure and ground state.", "The magnetic order is undecided, since the lowest states are too close to rank with confidence."]}, "run_times": {"this_property": ["Our DFT code, r²SCAN+U single point with density of states (20 atoms, 100 k-points, 880-point k-mesh for the density of states, spin-polarised): 4.5 min on 16 vCPUs (AMD EPYC)."]}}